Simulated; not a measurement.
{"formula": "Y2IrSn4", "space_group": "Amm2", "property": "Mössbauer parameters", "of": {"nucleus": "119Sn"}, "method": {"name": "r²SCAN", "program": "dft", "known_error": "In our tests its isomer shifts missed 27 measured ones by 0.12 mm/s on average, and its splittings were typically a quarter off, and too large for tin(II)."}, "notes": ["The parameters are for atoms at rest. Velocities are for the γ ray of 23.87 keV. The splitting has the sign of eQVzz, for the excited level's tabulated quadrupole moment Q of −132 mb (Stone, IAEA, INDC(NDS)-0833, 2021). A site's number counts its element's sites in the structure's order.", "The isomer shift is against CaSnO₃ or SnO₂, from the density at the nucleus by a straight line that is fitted to the measured shifts of 27 sites. How well it ranks similar crystals hasn't been tested.", "Spin–orbit coupling is left out, which can move the gradients at and beside Ir and Sn. In our tests it moved some heavy elements' by next to nothing, and Bi's in Bi₂Se₃ by over half."], "values": {"sites": {"Sn1": {"isomer_shift_mm_per_s": 1.85, "quadrupole_splitting_mm_per_s": -2.04, "Vzz_1e21_V_per_m2": 24.5, "asymmetry": 0.14, "Vzz_axis": "along a"}, "Sn2": {"isomer_shift_mm_per_s": 1.77, "quadrupole_splitting_mm_per_s": -0.73, "Vzz_1e21_V_per_m2": 8.27, "asymmetry": 0.6, "Vzz_axis": "along a"}, "Sn3": {"isomer_shift_mm_per_s": 2.24, "quadrupole_splitting_mm_per_s": 1.41, "Vzz_1e21_V_per_m2": -15.6, "asymmetry": 0.78, "Vzz_axis": "along b"}, "Sn4": {"isomer_shift_mm_per_s": 1.87, "quadrupole_splitting_mm_per_s": -2.1, "Vzz_1e21_V_per_m2": 25.3, "asymmetry": 0.07, "Vzz_axis": "along b"}}, "mean_isomer_shift_mm_per_s": 1.93}, "structure": {"cell": {"a": 4.47, "b": 4.467, "c": 17.446}, "sites": [["Y", "2a", 0, 0, 0], ["Y", "2b", 0.5, 0, 0.2153], ["Ir", "2a", 0, 0, 0.7916], ["Sn", "2a", 0, 0, 0.3696], ["Sn", "2a", 0, 0, 0.6459], ["Sn", "2b", 0.5, 0, 0.5381], ["Sn", "2b", 0.5, 0, 0.869]], "relaxed_in": "r²SCAN", "starting_structure": "a guess, made by putting other elements into a known structure and scaling its cell"}, "ground_state": {"method": "r²SCAN", "program": "dft", "energy_above_hull_meV_per_atom": 103, "magnetic_order": "none"}, "notes_on_the_results": {"notes": ["By Löwdin's projections, Sn1's valence shell holds 1.37 s and 2.77 p electrons, of which the p orbital along the axis of Vzz holds 0.78 electrons, and the two across it 0.99 each on average; Sn3's valence shell holds 1.45 s and 2.76 p electrons, of which the p orbital along the axis of Vzz holds 1.09 electrons, and the two across it 0.84 each on average; Sn4's valence shell holds 1.38 s and 2.77 p electrons, of which the p orbital along the axis of Vzz holds 0.78 electrons, and the two across it 0.99 each on average. These counts move charge from anions to cations, so they compare only between sites with like neighbours, and to about 0.03 electron. In our tests such counts followed large changes of a gradient, but not always those of about 10%. In a few test crystals an s electron was worth about +3.6 mm/s of shift, and a p electron −0.4."]}, "run_times": {"this_property": ["r²SCAN single point with electric field gradients, 2 runs (7 atoms): 16 s (1,050 k-points) and 23 s (2,400 k-points) on 16 vCPUs (AMD EPYC).", "r²SCAN single point (7 atoms, 540 k-points): 38 s on 4 vCPUs (AMD EPYC).", "Together these used 13 vCPU-minutes."]}}